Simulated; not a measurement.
{"formula": "LiNiAsO4", "space_group": "Pnma", "property": "infrared spectrum", "method": {"name": "r²SCAN+U (U = 2.4 eV on Ni), from the harmonic vibrations at Γ and the Born charges, with those charges from Berry phases, and with the electronic permittivity in HSE06", "program": "dft", "known_error": "In our tests of r²SCAN on 200 measured infrared and Raman lines of 41 crystals, half of the frequencies were within 1.6% and nine in ten within 7%, soft ones worst, but no intensity was compared with a measurement; none of those tests was on a magnet."}, "notes": ["In our tests HSE06's electronic permittivity was 5% below the measured one in MnO, and 7 to 25% below PBEsol+U's in four oxides.", "By symmetry, the optical modes are 11Ag + 7B1g + 11B2g + 7B3g, seen in Raman spectra alone; 13B1u + 9B2u + 13B3u, seen in infrared spectra alone; and 10Au, seen in neither.", "Only a few kinds of bond are examined in naming a mode's motion, so it may also stretch others.", "The lines are at their harmonic, transverse frequencies. Stability away from Γ wasn't calculated. Intensities are areas, averaged over directions and for a mole of the formula as it's written. A relative one has the largest as 100, and is null where symmetry forbids the line. Brackets give the direction of the field that is absorbed. Only the main shares of the kinetic energy are given.", "The remaining notes are on the crystal's structure and ground state.", "In our tests on oxides of divalent Mn or Ni, the gap in r²SCAN with a U was mostly too narrow, by up to 1.8 eV.", "r²SCAN+U can choose the wrong magnetic order, or give one to a crystal that really has none."], "caution": "Some of these results are doubtful; see the notes after them.", "structure": {"cell": {"a": 10.294, "b": 5.909, "c": 4.861}, "sites": [["Li", "4a", 0, 0, 0], ["Ni", "4c", 0.2283, 0.25, 0.4926], ["As", "4c", 0.4065, 0.25, 0.9336], ["O", "4c", 0.0574, 0.25, 0.7058], ["O", "4c", 0.4043, 0.25, 0.2781], ["O", "8d", 0.1691, 0.5284, 0.273]], "relaxed_in": "r²SCAN+U (U = 2.4 eV on Ni)", "starting_structure": "a calculated one from the Materials Project"}, "values": {"infrared_active_lines": 35, "strongest_line_cm-1": 755, "its_intensity_km_per_mol": 491, "total_intensity_km_per_mol": 3459, "highest_polar_longitudinal_frequency_cm-1": 908, "lines": [{"frequency_cm-1": 94, "symmetry": "Au", "relative_intensity": null, "raman_active": false, "kinetic_energy": "As 42%, O 28%, Li 16%", "motion": "shifts AsO₄ groups"}, {"frequency_cm-1": 99, "symmetry": "Ag", "relative_intensity": null, "raman_active": true, "kinetic_energy": "Ni 42%, O 30%, As 29%"}, {"frequency_cm-1": 107, "symmetry": "B3g", "relative_intensity": null, "raman_active": true, "kinetic_energy": "Ni 47%, O 34%, As 19%"}, {"frequency_cm-1": 128, "symmetry": "B3u (∥ a)", "relative_intensity": 0, "raman_active": false, "kinetic_energy": "As 58%, O 32%", "motion": "shifts AsO₄ groups"}, {"frequency_cm-1": 140, "symmetry": "B2u (∥ b)", "relative_intensity": 0, "raman_active": false, "kinetic_energy": "Li 93%"}, {"frequency_cm-1": 144, "symmetry": "B1g", "relative_intensity": null, "raman_active": true, "kinetic_energy": "As 53%, O 25%, Ni 22%", "motion": "shifts AsO₄ groups"}, {"frequency_cm-1": 147, "symmetry": "B2g", "relative_intensity": null, "raman_active": true, "kinetic_energy": "Ni 43%, As 37%, O 20%"}, {"frequency_cm-1": 148, "symmetry": "Au", "relative_intensity": null, "raman_active": false, "kinetic_energy": "Li 79%, As 18%"}, {"frequency_cm-1": 151, "symmetry": "Ag", "relative_intensity": null, "raman_active": true, "kinetic_energy": "As 49%, Ni 28%, O 23%", "motion": "shifts AsO₄ groups"}, {"frequency_cm-1": 151, "symmetry": "B3g", "relative_intensity": null, "raman_active": true, "kinetic_energy": "O 75%, As 24%", "motion": "turns AsO₄ groups"}, {"frequency_cm-1": 152, "symmetry": "B2g", "relative_intensity": null, "raman_active": true, "kinetic_energy": "As 50%, O 35%, Ni 15%", "motion": "shifts AsO₄ groups"}, {"frequency_cm-1": 165, "symmetry": "B1g", "relative_intensity": null, "raman_active": true, "kinetic_energy": "O 97%", "motion": "turns AsO₄ groups"}, {"frequency_cm-1": 171, "symmetry": "B1u (∥ c)", "relative_intensity": 0, "raman_active": false, "kinetic_energy": "As 44%, Ni 33%, O 17%"}, {"frequency_cm-1": 192, "symmetry": "B1u (∥ c)", "relative_intensity": 0, "raman_active": false, "kinetic_energy": "Ni 41%, O 27%, As 22%"}, {"frequency_cm-1": 193, "symmetry": "B3u (∥ a)", "relative_intensity": 0, "raman_active": false, "kinetic_energy": "Ni 85%"}, {"frequency_cm-1": 196, "symmetry": "Au", "relative_intensity": null, "raman_active": false, "kinetic_energy": "Ni 51%, O 45%"}, {"frequency_cm-1": 208, "symmetry": "B2u (∥ b)", "relative_intensity": 12, "raman_active": false, "kinetic_energy": "O 54%, Ni 38%"}, {"frequency_cm-1": 211, "symmetry": "Ag", "relative_intensity": null, "raman_active": true, "kinetic_energy": "Ni 55%, O 24%, As 21%"}, {"frequency_cm-1": 211, "symmetry": "B3u (∥ a)", "relative_intensity": 26, "raman_active": false, "kinetic_energy": "Li 70%"}, {"frequency_cm-1": 215, "symmetry": "Au", "relative_intensity": null, "raman_active": false, "kinetic_energy": "O 82%", "motion": "turns AsO₄ groups"}, {"frequency_cm-1": 219, "symmetry": "B1g", "relative_intensity": null, "raman_active": true, "kinetic_energy": "Ni 67%, O 23%"}, {"frequency_cm-1": 223, "symmetry": "B2g", "relative_intensity": null, "raman_active": true, "kinetic_energy": "Ni 52%, As 25%, O 23%"}, {"frequency_cm-1": 224, "symmetry": "B2u (∥ b)", "relative_intensity": 0, "raman_active": false, "kinetic_energy": "O 54%, Ni 25%, As 19%"}, {"frequency_cm-1": 230, "symmetry": "B3g", "relative_intensity": null, "raman_active": true, "kinetic_energy": "Ni 47%, O 27%, As 26%"}, {"frequency_cm-1": 231, "symmetry": "B1u (∥ c)", "relative_intensity": 0, "raman_active": false, "kinetic_energy": "Ni 55%, As 23%"}, {"frequency_cm-1": 238, "symmetry": "Ag", "relative_intensity": null, "raman_active": true, "kinetic_energy": "Ni 51%, As 29%, O 20%"}, {"frequency_cm-1": 245, "symmetry": "B1u (∥ c)", "relative_intensity": 0, "raman_active": false, "kinetic_energy": "Li 74%, Ni 19%"}, {"frequency_cm-1": 261, "symmetry": "B2g", "relative_intensity": null, "raman_active": true, "kinetic_energy": "Ni 62%, As 22%, O 15%"}, {"frequency_cm-1": 280, "symmetry": "B3g", "relative_intensity": null, "raman_active": true, "kinetic_energy": "O 100%"}, {"frequency_cm-1": 290, "symmetry": "B3u (∥ a)", "relative_intensity": 10, "raman_active": false, "kinetic_energy": "Ni 57%, O 20%"}, {"frequency_cm-1": 291, "symmetry": "B2u (∥ b)", "relative_intensity": 4, "raman_active": false, "kinetic_energy": "Li 72%, O 22%"}, {"frequency_cm-1": 296, "symmetry": "Au", "relative_intensity": null, "raman_active": false, "kinetic_energy": "Li 73%, O 16%"}, {"frequency_cm-1": 296, "symmetry": "B1g", "relative_intensity": null, "raman_active": true, "kinetic_energy": "O 96%", "motion": "turns AsO₄ groups"}, {"frequency_cm-1": 298, "symmetry": "Ag", "relative_intensity": null, "raman_active": true, "kinetic_energy": "O 84%", "motion": "turns AsO₄ groups"}, {"frequency_cm-1": 304, "symmetry": "B1u (∥ c)", "relative_intensity": 9, "raman_active": false, "kinetic_energy": "O 75%, Li 16%", "motion": "turns AsO₄ groups"}, {"frequency_cm-1": 313, "symmetry": "B2g", "relative_intensity": null, "raman_active": true, "kinetic_energy": "O 88%", "motion": "turns AsO₄ groups"}, {"frequency_cm-1": 324, "symmetry": "B3u (∥ a)", "relative_intensity": 23, "raman_active": false, "kinetic_energy": "O 71%, Li 15%"}, {"frequency_cm-1": 334, "symmetry": "B2u (∥ b)", "relative_intensity": 19, "raman_active": false, "kinetic_energy": "O 88%", "motion": "turns AsO₄ groups"}, {"frequency_cm-1": 340, "symmetry": "Au", "relative_intensity": null, "raman_active": false, "kinetic_energy": "O 85%", "motion": "turns AsO₄ groups"}, {"frequency_cm-1": 352, "symmetry": "Au", "relative_intensity": null, "raman_active": false, "kinetic_energy": "O 52%, Li 33%"}, {"frequency_cm-1": 352, "symmetry": "B2u (∥ b)", "relative_intensity": 48, "raman_active": false, "kinetic_energy": "O 60%, Li 29%"}, {"frequency_cm-1": 364, "symmetry": "B3u (∥ a)", "relative_intensity": 0, "raman_active": false, "kinetic_energy": "Li 65%, O 34%"}, {"frequency_cm-1": 370, "symmetry": "B1g", "relative_intensity": null, "raman_active": true, "kinetic_energy": "O 93%", "motion": "stretches Ni–O"}, {"frequency_cm-1": 373, "symmetry": "B1u (∥ c)", "relative_intensity": 100, "raman_active": false, "kinetic_energy": "Li 60%, O 32%"}, {"frequency_cm-1": 387, "symmetry": "Au", "relative_intensity": null, "raman_active": false, "kinetic_energy": "O 83%", "motion": "bends AsO₄ groups"}, {"frequency_cm-1": 397, "symmetry": "B2g", "relative_intensity": null, "raman_active": true, "kinetic_energy": "O 95%", "motion": "bends AsO₄ groups"}, {"frequency_cm-1": 398, "symmetry": "B3g", "relative_intensity": null, "raman_active": true, "kinetic_energy": "O 93%", "motion": "stretches Ni–O"}, {"frequency_cm-1": 399, "symmetry": "Ag", "relative_intensity": null, "raman_active": true, "kinetic_energy": "O 89%", "motion": "bends AsO₄ groups"}, {"frequency_cm-1": 403, "symmetry": "B3u (∥ a)", "relative_intensity": 55, "raman_active": false, "kinetic_energy": "O 72%", "motion": "bends AsO₄ groups"}, {"frequency_cm-1": 405, "symmetry": "B2u (∥ b)", "relative_intensity": 7, "raman_active": false, "kinetic_energy": "O 53%, Li 41%", "motion": "stretches Ni–O"}, {"frequency_cm-1": 424, "symmetry": "B2u (∥ b)", "relative_intensity": 33, "raman_active": false, "kinetic_energy": "O 51%, Li 46%"}, {"frequency_cm-1": 425, "symmetry": "Au", "relative_intensity": null, "raman_active": false, "kinetic_energy": "Li 69%, O 24%"}, {"frequency_cm-1": 433, "symmetry": "B1u (∥ c)", "relative_intensity": 0, "raman_active": false, "kinetic_energy": "O 73%, Li 25%", "motion": "bends AsO₄ groups"}, {"frequency_cm-1": 438, "symmetry": "Ag", "relative_intensity": null, "raman_active": true, "kinetic_energy": "O 86%", "motion": "bends AsO₄ groups"}, {"frequency_cm-1": 444, "symmetry": "B3u (∥ a)", "relative_intensity": 2, "raman_active": false, "kinetic_energy": "Li 60%, O 33%"}, {"frequency_cm-1": 445, "symmetry": "B3g", "relative_intensity": null, "raman_active": true, "kinetic_energy": "O 89%", "motion": "bends AsO₄ groups"}, {"frequency_cm-1": 448, "symmetry": "B1u (∥ c)", "relative_intensity": 1, "raman_active": false, "kinetic_energy": "O 76%", "motion": "bends AsO₄ groups"}, {"frequency_cm-1": 449, "symmetry": "B1g", "relative_intensity": null, "raman_active": true, "kinetic_energy": "O 86%", "motion": "bends AsO₄ groups"}, {"frequency_cm-1": 454, "symmetry": "B1u (∥ c)", "relative_intensity": 43, "raman_active": false, "kinetic_energy": "O 61%, Li 29%", "motion": "bends AsO₄ groups"}, {"frequency_cm-1": 474, "symmetry": "B2g", "relative_intensity": null, "raman_active": true, "kinetic_energy": "O 77%", "motion": "bends AsO₄ groups"}, {"frequency_cm-1": 478, "symmetry": "B3u (∥ a)", "relative_intensity": 0, "raman_active": false, "kinetic_energy": "O 72%, Li 24%", "motion": "bends AsO₄ groups"}, {"frequency_cm-1": 497, "symmetry": "Ag", "relative_intensity": null, "raman_active": true, "kinetic_energy": "O 82%, As 17%", "motion": "bends AsO₄ groups"}, {"frequency_cm-1": 520, "symmetry": "B1u (∥ c)", "relative_intensity": 7, "raman_active": false, "kinetic_energy": "Li 49%, O 36%"}, {"frequency_cm-1": 529, "symmetry": "B2g", "relative_intensity": null, "raman_active": true, "kinetic_energy": "O 85%", "motion": "bends AsO₄ groups"}, {"frequency_cm-1": 532, "symmetry": "B3u (∥ a)", "relative_intensity": 12, "raman_active": false, "kinetic_energy": "O 54%, Li 24%, As 17%", "motion": "bends AsO₄ groups"}, {"frequency_cm-1": 755, "symmetry": "B2u (∥ b)", "relative_intensity": 100, "raman_active": false, "kinetic_energy": "O 83%, As 17%", "motion": "stretches As–O antisymmetrically"}, {"frequency_cm-1": 756, "symmetry": "B3g", "relative_intensity": null, "raman_active": true, "kinetic_energy": "O 82%, As 18%", "motion": "stretches As–O antisymmetrically"}, {"frequency_cm-1": 769, "symmetry": "Au", "relative_intensity": null, "raman_active": false, "kinetic_energy": "O 81%, As 18%", "motion": "stretches As–O antisymmetrically"}, {"frequency_cm-1": 772, "symmetry": "B1g", "relative_intensity": null, "raman_active": true, "kinetic_energy": "O 81%, As 19%", "motion": "stretches As–O antisymmetrically"}, {"frequency_cm-1": 785, "symmetry": "Ag", "relative_intensity": null, "raman_active": true, "kinetic_energy": "O 83%, As 17%", "motion": "stretches As–O antisymmetrically"}, {"frequency_cm-1": 792, "symmetry": "B2g", "relative_intensity": null, "raman_active": true, "kinetic_energy": "O 84%, As 16%", "motion": "stretches As–O antisymmetrically"}, {"frequency_cm-1": 797, "symmetry": "B3u (∥ a)", "relative_intensity": 42, "raman_active": false, "kinetic_energy": "O 92%", "motion": "stretches As–O"}, {"frequency_cm-1": 802, "symmetry": "B1u (∥ c)", "relative_intensity": 2, "raman_active": false, "kinetic_energy": "O 99%", "motion": "stretches As–O symmetrically"}, {"frequency_cm-1": 809, "symmetry": "Ag", "relative_intensity": null, "raman_active": true, "kinetic_energy": "O 98%", "motion": "stretches As–O symmetrically"}, {"frequency_cm-1": 811, "symmetry": "B2g", "relative_intensity": null, "raman_active": true, "kinetic_energy": "O 96%", "motion": "stretches As–O"}, {"frequency_cm-1": 815, "symmetry": "B3u (∥ a)", "relative_intensity": 64, "raman_active": false, "kinetic_energy": "O 89%", "motion": "stretches As–O"}, {"frequency_cm-1": 838, "symmetry": "B1u (∥ c)", "relative_intensity": 75, "raman_active": false, "kinetic_energy": "O 80%, As 20%", "motion": "stretches As–O antisymmetrically"}, {"frequency_cm-1": 841, "symmetry": "Ag", "relative_intensity": null, "raman_active": true, "kinetic_energy": "O 81%, As 19%", "motion": "stretches As–O antisymmetrically"}, {"frequency_cm-1": 853, "symmetry": "B3u (∥ a)", "relative_intensity": 2, "raman_active": false, "kinetic_energy": "O 79%, As 20%", "motion": "stretches As–O antisymmetrically"}, {"frequency_cm-1": 854, "symmetry": "B2g", "relative_intensity": null, "raman_active": true, "kinetic_energy": "O 82%, As 18%", "motion": "stretches As–O antisymmetrically"}, {"frequency_cm-1": 885, "symmetry": "B1u (∥ c)", "relative_intensity": 5, "raman_active": false, "kinetic_energy": "O 78%, As 19%", "motion": "stretches As–O antisymmetrically"}]}, "ground_state": {"method": "r²SCAN+U", "program": "dft", "energy_above_hull_meV_per_atom": 5, "magnetic_order": "antiferromagnetic"}, "notes_on_the_results": {"notes": ["The second strongest line, at 373 cm⁻¹, is 100% as strong as the strongest, so a small error could make them change places.", "The Born charges, as means over directions and each element's atoms, are 1.12 for Li, 2.19 for Ni, 3.39 for As and −1.68 for O. A line's dipole needn't follow from the mean Born charges, since their principal values run from 0.80 to 1.35 for Li and from −2.37 to −1.16 for O."]}, "run_times": {"this_property": ["r²SCAN+U finite-difference Γ-point phonons with their ground state (28 atoms, 36 k-points, spin-polarised): 20 min on 16 vCPUs (Intel Xeon).", "r²SCAN+U single point with Berry-phase polarisation, 26 runs (28 atoms, 60 k-points, spin-polarised): 17 to 65 s each on 16 vCPUs, summing to 12 min.", "HSE06 single point (28 atoms, 8 k-points, spin-polarised): 78 s on 16 vCPUs (Intel Xeon).", "HSE06 DFPT permittivity and Born charges with their ground state (28 atoms, 8 k-points, further k-points of its own for the field's response, spin-polarised): 18 min on 16 vCPUs (Intel Xeon).", "Together these used 14 vCPU-hours."]}}